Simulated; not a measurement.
{"formula": "RbU(BO3)2", "space_group": "R-3", "property": "refractive index and optical absorption", "method": {"name": "r²SCAN+U by independent particles, moved to HSE06's gap, without excitons, local fields, phonons or spin–orbit coupling", "program": "dft", "known_error": "We have no test on magnets, and in our tests on 54 other crystals with direct gaps over 1.2 eV, it missed the refractive index measured below the gap by 3% on average."}, "notes": ["Spin–orbit coupling, which is left out, splits a partly filled f shell, and may change the gap and this spectrum markedly.", "The onsets share the error of HSE06's gap. We have no test on such magnets, and in our tests on four magnetic dioxides of actinides HSE06 missed the measured gap by 0.3 eV on average.", "The remaining notes are on the crystal's structure and ground state.", "The ground state's moments on uranium are the spins alone, without the orbital moments that spin–orbit coupling brings. The real moments on uranium, and their order, may be quite different, or they may vanish.", "In our tests on UO₂, CeO₂ and CeF₃, the gap in r²SCAN+U was about 1 to 3 eV too narrow (against the measured gaps in Chen and Kaltsoyannis, J. Phys. Chem. C 126, 11426, 2022; Lukens et al., Chemical Science, 2023; and Itoh et al., Journal of Luminescence, 2009).", "With spin–orbit coupling a gap in r²SCAN+U is usually too narrow, so it needn't be nearer the real one than the gap without.", "r²SCAN+U can choose the wrong magnetic order, or give one to a crystal that really has none."], "caution": "Some of these results are doubtful; see the notes after them.", "structure": {"cell": {"a": 5.349, "c": 18.005}, "sites": [["Rb", "3a", 0, 0, 0], ["U", "3b", 0, 0, 0.5], ["B", "6c", 0, 0, 0.235], ["O", "18f", 0.0416, 0.4752, 0.9024]], "relaxed_in": "r²SCAN+U (U = 1 eV on uranium)", "starting_structure": "a calculated one from the Alexandria database"}, "values": {"refractive_index_at_long_wavelengths": 1.75, "electronic_permittivity": 3.07, "refractive_index_at_589_nm": 1.78, "refractive_index_at_589_nm_by_polarisation": {"across c": 1.83, "along c": 1.69}, "birefringence_at_long_wavelengths": 0.131, "birefringence_at_589_nm": 0.144, "abbe_number": 34, "onset_of_direct_absorption_at_1_per_μm_eV": 4.84, "onset_above_band_gap_eV": 0.81, "onset_of_direct_absorption_at_10_per_μm_eV": 4.98, "direct_absorption_at_589_nm_per_μm": 0, "efficiency_of_an_ideal_solar_cell_0.5_μm_thick_by_direct_absorption_percent": 0.0}, "ground_state": {"method": "r²SCAN+U", "program": "dft", "energy_above_hull_meV_per_atom": 12, "magnetic_order": "antiferromagnetic", "kind_of_order_is_decided_in_this_method": false}, "notes_on_the_results": {"notes": ["Every transition is moved up by 1.40 eV, which makes the least direct gap 4.04 eV, as in HSE06. That is also its band gap, to within 0.02 eV.", "The transition across r²SCAN+U's least direct gap is forbidden or nearly so: its Kane energy 2|p|²/m is under 0.01 eV. The first transition at that point whose mean Kane energy is 1 eV or more lies 1.70 eV higher.", "Direct absorption that is under 1 per μm, but can still matter in a thick piece, begins at the least direct gap of 4.04 eV.", "Some polarisation reaches 1 per μm at 4.80 eV, and at 4.97 eV all of them do, a spread of 0.17 eV. By axis, it is first reached at 4.82 eV across c and 4.97 eV along c.", "Up to 11 eV, the mean ε₂, smoothed by 0.1 eV, has peaks of 2.2 at 5.5 eV and 2.5 at 7.2 eV.", "In a magnet one shift for all transitions is crude, and those within an ion's own shell, which colour many such crystals, are missing. Local fields, which are strong in a molecule or a molecular ion, would lower the index most along its bonds, and can halve the birefringence. With uranium, spin–orbit coupling could lower the edge by anything from almost nothing to about 1.2 eV, and no value from this spectrum is corrected for that. If p, d or f levels of uranium form a band edge, spin–orbit coupling mixes them, which can brighten a weak or forbidden transition, though not one that parity forbids, and can shrink the spread between polarisations. r²SCAN+U misplaces the f levels of uranium, so the transitions from or to them are unreliable.", "The order of its spins splits polarisations that the given structure makes alike, so the spread of the onsets is unsure, and the birefringence may owe something to that order.", "The remaining notes are on the crystal's structure and ground state.", "The magnetic order is undecided, since the lowest states are too close to rank with confidence.", "The gap depends on the order: in r²SCAN+U and on the same k-points, another state, with a net moment of 1.0 μB per formula unit, has a gap that is 0.20 eV narrower."]}, "run_times": {"this_property": ["HSE06 single point with band energies, 2 runs (20 atoms, 24 k-points, bands at 4 k-points, spin-polarised): 4.8 to 5.0 min each on 16 vCPUs (Intel Xeon).", "PBEsol+U single point, 2 runs (20 atoms, 12 k-points, spin-polarised): 11 to 16 s each on 4 vCPUs (Intel Xeon).", "PBEsol+U search for the lowest filling of the orbitals (20 atoms, 12 k-points, spin-polarised, light settings): 60 s on 4 vCPUs (Intel Xeon).", "r²SCAN+U single point with independent-particle optics, 2 runs (20 atoms, 144 k-points, spin-polarised): 55 s (1 k-point for the optics, 57 empty bands) and 21 min (87 empty bands, k·p interpolation between the k-points) on 16 vCPUs (Intel Xeon).", "Together these used 8.5 vCPU-hours."]}}